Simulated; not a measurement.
{"material": "amorphous SiO₂/largely crystalline HfO₂ with an oxide layer of 75% Tl and 25% Sc", "family": "dipole layers between amorphous silica and largely crystalline hafnia", "design": {"dopant": "Sc", "codopant": "Tl", "share": 75}, "added_cations_1e14_per_cm2": {"Sc": 1.81, "Tl": 5.44}, "method": "Learned potentials made this structure. NEP89 quenched the two films, and PET-MAD relaxed them, and then, with every mass set to 25 u, melted the middle of the stack at 5000 K, held it at 3200 K for 4.5 ps, cooled it to 1400 K in 9 ps and then to 100 K, and relaxed it. r²SCAN at 500 eV (PAW, Γ point, dipole correction) then relaxed it for up to 12 steps, towards 0.12 eV/Å. Atoms tagged 0 stayed where the potentials put them, and those tagged 2 moved as one body. The undoped stacks' and crystalline oxides' values were calculated beforehand in the DFT code, with the same PAW files. A threshold shift is the vacuum step of a blank, which is the same stack with a layer of HfO₂, less this stack's.", "check_against_measurements": "This method missed its check: for six elements, differences between mean shifts were 0.32 V off, where 0.25 was allowed and predicting no change gives 0.44. That supports a large change's direction, and not its size. The other quantities are unchecked. Measured with Sc alone, in other stacks: −0.05 V for a whole film of its oxide, with fixed charge taken out (Adachi et al., ECS Transactions 11(4), 157, 2007). No measured shift was compared for Tl.", "limits": "There is no silicon channel, gate metal or fixed charge, and the layer was put at the interface by hand. The potentials have no explicit long-range electrostatics. PET-MAD's energies favour large dipoles more than r²SCAN's do, so it probably exaggerates differences between layers. The slab's free faces can set its gap. The melt's height is fixed by an assumed volume for each oxide, which the added thickness mostly repeats.", "note": "This is one small glass. Its step scatters from glass to glass by 0.6 to 1.2 V, depending on the layer, so only the mean of many is a prediction. A state's shares are as the DFT code divides it among the atoms, and another division would give other shares.", "zero_of_the_shifts": "The blank only adds HfO₂ to HfO₂, which should shift nothing, yet its vacuum step lies 0.26 ± 0.05 V from that of the stack with no layer, for an unknown cause. So the zero of these shifts is unsure by about that much, and those from the blank were mostly more negative than the measured ones.", "threshold_shift_of_all_cells_V": {"mean": -1.043, "standard_error": 0.072, "cells": 125, "mean_from_the_stack_with_no_layer": -0.776}, "r2SCAN": {"vacuum_step_hafnia_less_silica_eV": -1.609, "slab_gap_eV": 3.267, "highest_filled_state_shares": {"Si": 0.02, "O": 0.59, "Hf": 0.02, "Sc": 0.0, "Tl": 0.37}, "lowest_empty_state_shares": {"Si": 0.01, "O": 0.33, "Hf": 0.03, "Sc": 0.02, "Tl": 0.61}, "threshold_shift_V": 0.136, "largest_force_left_eV_per_angstrom": 0.114, "dopants": {"Sc": {"effective_coordination_number": 4.86, "oxygen_bond_angstrom": 2.033, "share_of_its_oxygens_on_Si": 0.0, "share_of_its_oxygens_on_Hf": 1.0}, "Tl": {"effective_coordination_number": 2.58, "oxygen_bond_angstrom": 2.575, "share_of_its_oxygens_on_Si": 0.33, "share_of_its_oxygens_on_Hf": 0.67}}, "Si_O_Si_bridges": 47, "oxygens_on_one_Si": 2, "O_O_bonds": 0}, "structure_from_the_learned_potentials": {"cell_angstrom": [10.5, 10.5, 29.0], "elements": "Si Si O O O O O Si O O Si O O O Si O O O Si O O Si Si O O O O Si O O O O Si O Si O Si O Si O O O O O Si O Si Si Si O O Si Si O O O O O O Si O O O O O Si O Si Si O Si O O O O Hf O Hf Hf Hf O O O O O O Hf Hf Hf O O O Hf Hf Hf O O O O O Hf O O O O Hf Hf O O Hf O Hf O O O Hf Hf O O O Hf Hf O O Hf O Hf Hf O Hf O Hf O O O O O O O O O O O O Sc Tl Tl O O Tl Tl O Tl Tl O O Sc O", "tags": "00011101010000001100100100011011000111101101111110000000010110110001011022212212211211211212211211212222111122221212121212111122212211111111222211111111111111", "positions_angstrom": [[7.484, 8.54, 6.18], [7.099, 0.85, 6.169], [1.597, 6.34, 5.838], [5.535, 0.658, 11.966], [5.436, 4.405, 12.157], [8.131, 0.243, 11.482], [4.735, 9.194, 8.846], [3.144, 8.651, 11.795], [6.748, 2.186, 5.302], [0.153, 0.586, 11.002], [2.865, 2.581, 6.305], [6.34, 3.605, 7.413], [8.898, 7.745, 6.227], [1.711, 3.65, 5.868], [1.023, 4.974, 6.479], [5.766, 0.5, 7.068], [0.179, 5.518, 12.336], [8.077, 4.813, 11.917], [5.43, 6.338, 5.944], [4.28, 2.982, 5.665], [6.976, 2.585, 10.963], [6.027, 9.98, 8.319], [9.657, 0.68, 7.999], [9.898, 3.024, 11.423], [5.428, 6.012, 7.559], [2.886, 7.628, 7.794], [1.308, 4.886, 8.081], [3.893, 3.966, 11.804], [1.62, 6.239, 10.28], [9.919, 5.189, 6.287], [6.561, 0.402, 9.509], [2.66, 8.753, 10.234], [6.574, 5.019, 8.195], [10.076, 2.051, 8.793], [5.82, 3.424, 5.872], [1.617, 2.693, 10.18], [6.793, 0.977, 10.978], [3.631, 2.458, 12.451], [1.646, 6.134, 11.9], [6.456, 7.503, 5.514], [3.732, 1.212, 10.141], [9.821, 5.08, 9.903], [7.07, 8.876, 7.728], [2.812, 5.047, 12.343], [6.74, 4.159, 11.205], [6.517, 4.888, 9.788], [9.642, 4.625, 11.44], [3.948, 0.989, 11.749], [9.444, 9.976, 10.748], [3.097, 2.569, 7.904], [2.08, 8.963, 5.708], [1.762, 10.338, 6.539], [2.645, 7.499, 6.19], [8.332, 1.097, 7.188], [2.472, 10.2, 7.983], [7.482, 9.965, 5.368], [10.321, 6.966, 8.238], [4.559, 8.108, 12.219], [4.007, 6.961, 5.5], [0.551, 5.838, 9.154], [3.034, 10.272, 12.324], [2.395, 1.121, 5.784], [9.334, 10.04, 9.104], [3.866, 3.811, 10.177], [0.201, 0.15, 6.868], [9.241, 6.435, 7.117], [7.943, 5.784, 7.808], [0.153, 2.067, 10.342], [3.154, 8.936, 8.716], [9.509, 8.545, 11.377], [3.067, 2.56, 9.498], [5.884, 4.93, 5.216], [5.619, 4.156, 21.768], [5.621, 7.656, 21.761], [8.146, 0.663, 21.962], [0.218, 7.587, 19.681], [8.143, 7.661, 21.959], [4.362, 0.656, 23.345], [5.516, 0.777, 19.689], [9.612, 4.158, 23.357], [2.892, 7.653, 21.952], [3.922, 0.303, 18.604], [1.242, 9.394, 20.022], [0.372, 0.669, 21.764], [8.599, 5.989, 16.43], [1.621, 6.009, 20.073], [4.364, 4.154, 23.35], [8.121, 2.164, 18.3], [2.438, 9.504, 17.98], [5.652, 2.408, 23.725], [1.308, 7.659, 17.991], [0.368, 4.156, 21.774], [9.612, 7.659, 23.346], [8.073, 6.109, 18.335], [0.455, 4.136, 19.523], [3.213, 2.402, 23.78], [9.029, 8.047, 18.761], [9.089, 0.311, 18.65], [0.404, 9.411, 23.708], [8.381, 2.434, 16.353], [1.78, 9.407, 22.241], [0.37, 7.655, 21.763], [2.896, 0.659, 21.954], [3.213, 9.404, 23.766], [9.653, 5.734, 19.56], [7.782, 9.436, 17.905], [5.622, 4.005, 19.528], [2.754, 2.472, 16.336], [8.462, 5.914, 23.778], [9.616, 0.66, 23.348], [5.623, 0.666, 21.766], [1.776, 2.406, 22.254], [7.342, 4.177, 18.296], [5.652, 9.407, 23.712], [3.792, 8.063, 18.722], [7.028, 5.909, 22.25], [3.026, 2.226, 18.486], [8.144, 4.16, 21.971], [0.341, 4.078, 14.843], [3.214, 5.909, 23.776], [5.505, 7.528, 19.65], [7.031, 9.411, 22.249], [1.617, 2.42, 20.112], [0.009, 4.136, 17.445], [1.694, 4.127, 16.247], [6.884, 2.319, 20.077], [4.361, 7.654, 23.34], [1.776, 5.904, 22.253], [8.465, 9.41, 23.777], [2.817, 6.236, 18.311], [0.403, 5.911, 23.724], [7.028, 2.41, 22.256], [6.444, 9.403, 20.031], [1.997, 7.614, 12.486], [2.767, 5.796, 16.368], [8.325, 9.38, 16.09], [4.483, 5.694, 19.305], [6.621, 7.599, 17.997], [6.827, 5.965, 20.124], [4.311, 2.432, 20.12], [8.464, 2.409, 23.784], [5.652, 5.908, 23.717], [0.404, 2.406, 23.727], [2.893, 4.155, 21.968], [9.221, 4.179, 15.902], [7.472, 7.882, 12.482], [5.28, 2.498, 15.658], [1.461, 0.8, 18.053], [4.853, 3.131, 17.876], [10.121, 7.754, 15.398], [1.56, 0.627, 14.911], [9.626, 2.639, 19.552], [8.517, 0.695, 14.526], [4.307, 7.768, 14.791], [2.257, 4.193, 18.392], [2.705, 9.438, 16.093], [0.248, 0.833, 19.666], [6.642, 0.697, 17.974]]}, "structure_after_r2SCAN": {"cell_angstrom": [10.5, 10.5, 29.0], "elements": "Si Si O O O O O Si O O Si O O O Si O O O Si O O Si Si O O O O Si O O O O Si O Si O Si O Si O O O O O Si O Si Si Si O O Si Si O O O O O O Si O O O O O Si O Si Si O Si O O O O Hf O Hf Hf Hf O O O O O O Hf Hf Hf O O O Hf Hf Hf O O O O O Hf O O O O Hf Hf O O Hf O Hf O O O Hf Hf O O O Hf Hf O O Hf O Hf Hf O Hf O Hf O O O O O O O O O O O O Sc Tl Tl O O Tl Tl O Tl Tl O O Sc O", "tags": "00011101010000001100100100011011000111101101111110000000010110110001011022212212211211211212211211212222111122221212121212111122212211111111222211111111111111", "positions_angstrom": [[7.484, 8.54, 6.18], [7.099, 0.85, 6.169], [1.597, 6.34, 5.838], [5.613, 0.644, 11.936], [5.512, 4.378, 12.155], [8.225, 0.26, 11.427], [4.735, 9.194, 8.846], [3.208, 8.61, 11.755], [6.748, 2.186, 5.302], [0.255, 0.574, 10.951], [2.865, 2.581, 6.305], [6.34, 3.605, 7.413], [8.898, 7.745, 6.227], [1.711, 3.65, 5.868], [1.023, 4.974, 6.479], [5.766, 0.5, 7.068], [0.27, 5.452, 12.351], [8.142, 4.775, 11.914], [5.43, 6.338, 5.944], [4.28, 2.982, 5.665], [7.037, 2.578, 10.909], [6.027, 9.98, 8.319], [9.657, 0.68, 7.999], [9.948, 2.998, 11.413], [5.428, 6.012, 7.559], [2.886, 7.628, 7.794], [1.308, 4.886, 8.081], [3.977, 3.929, 11.785], [1.656, 6.225, 10.266], [9.919, 5.189, 6.287], [6.594, 0.385, 9.497], [2.646, 8.76, 10.226], [6.574, 5.019, 8.195], [10.076, 2.051, 8.793], [5.82, 3.424, 5.872], [1.658, 2.722, 10.159], [6.869, 0.97, 10.953], [3.716, 2.43, 12.44], [1.726, 6.098, 11.877], [6.456, 7.503, 5.514], [3.752, 1.184, 10.136], [9.851, 5.089, 9.918], [7.07, 8.876, 7.728], [2.911, 5.033, 12.301], [6.805, 4.141, 11.189], [6.555, 4.9, 9.792], [9.705, 4.593, 11.441], [4.022, 0.961, 11.735], [9.54, 9.974, 10.722], [3.097, 2.569, 7.904], [2.08, 8.963, 5.708], [1.762, 10.338, 6.539], [2.645, 7.499, 6.19], [8.332, 1.097, 7.188], [2.472, 10.2, 7.983], [7.482, 9.965, 5.368], [10.321, 6.966, 8.238], [4.633, 8.016, 12.043], [4.007, 6.961, 5.5], [0.567, 5.845, 9.151], [3.155, 10.215, 12.323], [2.395, 1.121, 5.784], [9.366, 10.023, 9.087], [3.948, 3.775, 10.161], [0.201, 0.15, 6.868], [9.241, 6.435, 7.117], [7.943, 5.784, 7.808], [0.21, 2.062, 10.32], [3.154, 8.936, 8.716], [9.636, 8.55, 11.358], [3.11, 2.544, 9.495], [5.884, 4.93, 5.216], [6.263, 3.077, 21.454], [6.266, 6.578, 21.448], [8.791, -0.416, 21.649], [0.877, 6.5, 19.368], [8.788, 6.582, 21.646], [5.007, -0.423, 23.032], [6.17, -0.29, 19.373], [10.256, 3.08, 23.044], [3.537, 6.574, 21.639], [4.588, -0.757, 18.268], [1.907, 8.315, 19.719], [1.016, -0.41, 21.45], [9.249, 4.896, 16.133], [2.281, 4.929, 19.766], [5.008, 3.076, 23.037], [8.779, 1.097, 17.98], [3.103, 8.428, 17.704], [6.297, 1.33, 23.412], [1.976, 6.583, 17.696], [1.012, 3.078, 21.461], [10.257, 6.581, 23.033], [8.729, 5.032, 18.022], [1.12, 3.063, 19.194], [3.857, 1.323, 23.466], [9.697, 6.969, 18.445], [9.74, -0.763, 18.329], [1.048, 8.332, 23.395], [9.085, 1.371, 16.05], [2.425, 8.328, 21.928], [1.014, 6.576, 21.45], [3.541, -0.419, 21.641], [3.858, 8.326, 23.453], [10.322, 4.653, 19.224], [8.415, 8.355, 17.633], [6.279, 2.934, 19.203], [3.38, 1.381, 16.025], [9.107, 4.836, 23.465], [10.26, -0.418, 23.035], [6.267, -0.412, 21.452], [2.421, 1.328, 21.94], [7.996, 3.1, 18.0], [6.296, 8.329, 23.399], [4.471, 6.991, 18.399], [7.673, 4.83, 21.937], [3.673, 1.159, 18.178], [8.788, 3.081, 21.658], [1.03, 3.11, 14.509], [3.858, 4.83, 23.463], [6.163, 6.44, 19.341], [7.675, 8.332, 21.936], [2.272, 1.342, 19.803], [0.697, 3.073, 17.11], [2.38, 3.082, 15.91], [7.542, 1.24, 19.77], [5.005, 6.575, 23.027], [2.42, 4.825, 21.94], [9.109, 8.331, 23.464], [3.487, 5.165, 18.001], [1.047, 4.832, 23.411], [7.673, 1.332, 21.942], [7.101, 8.33, 19.716], [2.078, 7.573, 12.475], [3.451, 4.744, 16.067], [8.866, 8.281, 15.804], [5.136, 4.621, 19.018], [7.278, 6.513, 17.699], [7.489, 4.89, 19.82], [4.966, 1.354, 19.804], [9.109, 1.33, 23.471], [6.296, 4.829, 23.404], [1.049, 1.327, 23.414], [3.537, 3.077, 21.655], [9.901, 3.118, 15.564], [7.428, 7.716, 12.056], [5.907, 1.104, 15.426], [2.104, -0.283, 17.757], [5.503, 2.071, 17.558], [10.723, 6.748, 15.193], [1.827, -0.354, 14.962], [10.294, 1.569, 19.209], [9.072, -0.402, 14.222], [4.753, 6.945, 14.419], [2.922, 3.124, 18.074], [3.278, 8.416, 15.806], [0.886, -0.243, 19.358], [7.287, -0.362, 17.651]]}, "run_times": ["melt and quench of 2 cells with the learned potential PET-MAD, 64 runs (158 atoms): 2,250 to 5,019 s each on 4 vCPUs (AMD EPYC, Intel Xeon).", "r²SCAN relaxation, 125 runs (158 atoms): 89 to 966 s each on 16 vCPUs (AMD EPYC, Intel Xeon).", "HSE06 single point, 4 runs (158 atoms): 521 to 695 s each on 16 vCPUs (AMD EPYC, Intel Xeon)."]}